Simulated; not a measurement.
{"formula": "MgCdSe2", "space_group": "R3m", "property": "surface energy and band edges", "of": {"face": "(0 1 -1 5)", "terminations": ["Se, with Cd at 0.29 Å beneath it as cut", "Mg, with Se at 0.40 Å beneath it as cut"]}, "method": {"name": "r²SCAN+rVV10 on a slab", "program": "dft"}, "notes": ["The cut breaks 5.1 Cd–Se (2.63 to 2.64 Å) and 2.5 Mg–Se (2.58 Å) bonds per nm², for the two new faces together.", "The slab's two sides differ, so its energy and stress are their means, and any pair of numbers is in the order of the terminations.", "The slab is bare and stoichiometric. A learned potential (PET-OMat) chose its cut.", "The remaining notes are on the crystal's structure and ground state.", "The gap in r²SCAN+rVV10 is typically 20 to 30% too narrow, by our tests."], "caution": "Some of these results are doubtful; see the notes after them.", "values": {"mean_surface_energy_J_per_m2": null, "ionisation_energy_eV": null, "electron_affinity_eV": null}, "structure": {"cell": {"a": 4.256, "c": 20.802}, "sites": [["Mg", "3a", 0, 0, 0], ["Cd", "3a", 0, 0, 0.4979], ["Se", "3a", 0, 0, 0.3709], ["Se", "3a", 0, 0, 0.8768]], "relaxed_in": "r²SCAN+rVV10", "starting_structure": "a calculated one from the Alexandria database", "slab": {"atoms": 32, "thickness_A": 22.1, "surface_cell": {"a": 4.26, "b": 9.51, "gamma": 77.1}}}, "ground_state": {"method": "r²SCAN+rVV10", "program": "dft", "energy_above_hull_meV_per_atom": 15, "magnetic_order": "none"}, "notes_on_the_results": {"notes": ["As cut, the slab has an electric field inside, from a polar cut or from charge that passes between its sides, and it wasn't relaxed. Another termination of this face needn't have one. Such a field tilts a slab's levels, and makes its energy depend on its thickness. So its figures are unreliable, and none is given as a value."], "on_the_method": {"known_error": "None applies, since it gives no value."}}, "run_times": {"this_property": ["The learned potential PET-OMat, first guess at the structure, which DFT may not use (4 atoms): 8 s on 4 vCPUs (AMD EPYC).", "The learned potential PET-OMat, screening and relaxations of candidate slabs, 4 runs (at most 128 atoms): from 48 s (1 face) to 2.5 min (12 faces) on 16 vCPUs, summing to 5.0 min.", "r²SCAN+rVV10 relaxation in a fixed cell, 6 runs (cell with vacuum): from 40 s (28 atoms, 8 k-points, 4 steps) to 95 s (56 atoms, 4 k-points, 10 steps) on 16 vCPUs, summing to 5.9 min.", "r²SCAN+rVV10 single point, 13 runs (cell with vacuum): from 29 s (28 atoms, 9 k-points) to 3.9 min (32 atoms, 78 k-points) on 16 vCPUs (Intel Xeon), summing to 17 min.", "r²SCAN+rVV10 single point, 7 runs: from 14 s (4 atoms, 108 k-points) to 3.0 min (4 atoms, 1,872 k-points) on 4 vCPUs (Intel Xeon), summing to 6.1 min.", "r²SCAN+rVV10 single point with band energies, 3 runs (cell with vacuum): from 1.7 min (40 atoms, 9 k-points, bands at 20 k-points) to 6.8 min (56 atoms, 9 k-points, bands at 20 k-points) on 16 vCPUs (Intel Xeon), summing to 11 min.", "r²SCAN+rVV10 single point with band energies, 2 runs (4 atoms, bands at 1 k-point): 9 s (64 k-points) and 10 s (108 k-points) on 4 vCPUs (Intel Xeon).", "HSE06 single point, 4 runs: from 10 s (4 atoms, 108 k-points) to 1.8 min (40 atoms, 4 k-points, cell with vacuum) on 16 vCPUs (Intel Xeon), summing to 4.1 min.", "Together these used 12 vCPU-hours.", "These runs were for 5 cuts of its faces together."]}}